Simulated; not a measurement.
{"formula": "SrC2", "space_group": "I4/mmm", "property": "relaxed structure and ground state", "method": {"name": "optB88-vdW", "program": "VASP 6.6.1", "in_general": "The crystal is relaxed with density functional theory in VASP, a plane-wave PAW code, using optB88-vdW, a nonlocal van der Waals functional, with spin. DFT starts from a learned potential's guess (PET-MAD or PET-OMat) where that lies near the starting structure, and from the starting structure too where the guess goes far. A few collinear magnetic orders are tried wherever a moment survives, and the relaxation keeps the starting symmetry unless such an order lowers it. All this is at 0 K, for perfectly ordered crystals, without zero-point energy, spin–orbit coupling or a Hubbard U. VASP gives the energies, forces and stresses, and our own optimiser moves the atoms and the cell, with the stress corrected for the finite cutoff."}, "structure": {"cell": {"a": 4.084, "c": 6.788}, "sites": [["Sr", "2a", 0, 0, 0], ["C", "4e", 0, 0, 0.4073]], "relaxed_in": "optB88-vdW", "starting_structure": "a calculated one from the Materials Project", "before_relaxation": {"space_group": "I4/mmm", "cell": {"a": 4.098, "c": 6.813}, "sites": [["Sr", "2a", 0, 0, 0], ["C", "4e", 0, 0, 0.4079]]}}, "values": {"volume_Å3_per_atom": 18.87, "density_g_per_cm3": 3.28, "formation_energy_eV_per_atom": -0.158, "band_gap_eV": 1.7, "least_direct_gap_eV": 2.49, "magnetic_order": "none"}, "notes_on_the_results": {"notes": ["Relaxed SrC₂: space group I4/mmm, 3 atoms in the primitive cell, 18.87 Å³ per atom, 3.28 g/cm³", "Neighbours: Sr has 10 C (2 at 2.76 and 8 at 2.96 Å). C has 1 C at 1.26 Å and 5 Sr (1 at 2.76 and 4 at 2.96 Å).", "Formation energy: −0.158 eV per atom, from fcc Sr (space group Fm-3m) and graphite (space group P6_3/mmc).", "Magnetism: no moments survive from a start with parallel spins.", "Band gap (optB88-vdW): 1.70 eV, indirect, from a point near k = (0.01, 0, 0.77) to the zone-boundary point k = (0.5, 0.5, 0). The least direct gap is 2.49 eV, at the zone-boundary point k = (0.5, 0.5, 0). Here k is in the reciprocal axes of the conventional cell."]}, "run_times": {"this_calculation": ["VASP, optB88-vdW single point, 2 runs (3 atoms): 13 s (75 k-points, spin-polarised, light settings) and 15 s (300 k-points) on 16 vCPUs.", "The learned potential PET-OMat, finite-difference Hessian to precondition DFT's relaxation (3 atoms): 11 s on 4 vCPUs (AMD EPYC).", "VASP, optB88-vdW relaxation (3 atoms, 75 k-points, 4 steps): 49 s on 16 vCPUs (AMD EPYC).", "VASP, optB88-vdW single point with band energies (3 atoms, 144 k-points, bands at 129 k-points): 34 s on 16 vCPUs (AMD EPYC).", "Together these used 30 vCPU-minutes."]}}